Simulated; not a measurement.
{"formula": "CaCO3·6H2O", "space_group": "C2/c", "property": "Bader charges", "method": {"name": "r²SCAN+rVV10, with Bader's analysis of the density", "program": "our DFT code", "known_error": "In our tests on over 100 crystals, our DFT code's and VASP's mean charges of an element differed by 0.01 e in the median, and by about 0.3 e at most, in perchlorates, where our DFT code's match a calculation with all the electrons."}, "notes": ["A Bader charge is not an oxidation state: in a salt it's usually smaller, and in an alloy it also counts how the atoms share the space.", "Our own script averages the atoms' charges, and gives any maximum of the density on a bond between two like atoms of a non-metal or metalloid to those atoms.", "The remaining notes are on the crystal's structure and ground state.", "In a crystal of molecules, the gap in r²SCAN+rVV10 was typically 35 to 45% narrower than by G₀W₀ in our tests."], "structure": {"cell": {"a": 8.599, "b": 8.222, "c": 10.83, "beta": 110.64}, "sites": [["Ca", "4e", 0, 0.1496, 0.25], ["H", "8f", 0.0779, 0.1901, 0.0012], ["H", "8f", 0.1567, 0.3394, 0.0945], ["H", "8f", 0.1289, 0.4941, 0.334], ["H", "8f", 0.1257, 0.3974, 0.6498], ["H", "8f", 0.1857, 0.4075, 0.5266], ["H", "8f", 0.2149, 0.1155, 0.6418], ["C", "4e", 0, 0.8064, 0.25], ["O", "4e", 0, 0.6503, 0.25], ["O", "8f", 0.0242, 0.1135, 0.6561], ["O", "8f", 0.1242, 0.2252, 0.094], ["O", "8f", 0.1729, 0.3852, 0.3636], ["O", "8f", 0.2097, 0.4445, 0.618]], "relaxed_in": "r²SCAN+rVV10", "starting_structure": "a measured one from the Crystallography Open Database"}, "values": {"mean_charges_e": {"Ca": 1.67, "H": 0.63, "C": 2.36, "O": -1.29}, "mean_basin_volumes_Å3": {"Ca": 11.7, "H": 1.7, "C": 3.0, "O": 16.0}}, "ground_state": {"method": "r²SCAN+rVV10", "program": "our DFT code", "energy_above_hull_meV_per_atom": 0, "magnetic_order": "none"}, "notes_on_the_results": {"notes": ["The remaining notes are on the crystal's structure and ground state.", "Its volume ends 7% smaller than in the measured structure from which it began. The calculation leaves out thermal and zero-point expansion."]}, "run_times": {"this_property": ["Our DFT code, r²SCAN+rVV10 single point with Bader charges (46 atoms, 120 k-points): 14 s on 16 vCPUs (Intel Xeon)."]}}